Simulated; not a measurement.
{"formula": "ZnIn2Te2Se2", "space_group": "P1", "property": "Bader charges", "method": {"name": "r²SCAN+rVV10, with Bader's analysis of the density", "program": "our DFT code", "known_error": "In our tests on over 100 crystals, our DFT code's and VASP's mean charges of an element differed by 0.01 e in the median, and by about 0.3 e at most, in perchlorates, where our DFT code's match a calculation with all the electrons."}, "notes": ["A Bader charge is not an oxidation state: in a salt it's usually smaller, and in an alloy it also counts how the atoms share the space.", "Our own script averages the atoms' charges, and gives any maximum of the density on a bond between two like atoms of a non-metal or metalloid to those atoms.", "The values leave out spin–orbit coupling.", "The remaining notes are on the crystal's structure and ground state.", "The gap in r²SCAN+rVV10 is typically 20 to 30% too narrow, by our tests.", "With spin–orbit coupling a gap in r²SCAN+rVV10 is usually too narrow, so it needn't be nearer the real one than the gap without."], "structure": {"cell": {"a": 5.873, "b": 5.975, "c": 7.273, "alpha": 113.28, "beta": 113.78, "gamma": 89.95}, "sites": [["Zn", "1a", 0, 0, 0], ["In", "1a", 0.5018, 0.4708, 0.0062], ["In", "1a", 0.7307, 0.2332, 0.5034], ["Te", "1a", 0.1323, 0.6365, 0.7302], ["Te", "1a", 0.9264, 0.8531, 0.2739], ["Se", "1a", 0.344, 0.367, 0.2568], ["Se", "1a", 0.6118, 0.0805, 0.7504]], "relaxed_in": "r²SCAN+rVV10", "starting_structure": "a calculated one from the Open Quantum Materials Database"}, "values": {"mean_charges_e": {"Zn": 0.69, "In": 0.96, "Te": -0.53, "Se": -0.78}, "mean_basin_volumes_Å3": {"Zn": 16.0, "In": 22.6, "Te": 40.7, "Se": 34.1}}, "ground_state": {"method": "r²SCAN+rVV10", "program": "our DFT code", "energy_above_hull_meV_per_atom": 10, "magnetic_order": "none"}, "run_times": {"this_property": ["Our DFT code, r²SCAN+rVV10 single point with Bader charges (7 atoms, 225 k-points): 22 s on 16 vCPUs (AMD EPYC)."]}}